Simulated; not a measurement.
{"formula": "Ba6SbI5", "space_group": "C2/m", "property": "Mössbauer parameters", "of": {"nucleus": "121Sb"}, "method": {"name": "r²SCAN+rVV10", "program": "dft", "known_error": "In our tests its isomer shifts missed 16 measured ones by 0.5 mm/s on average, and its quadrupole couplings missed 83 measured ones of various elements, three of them Sb's, by 10% in the median."}, "notes": ["The parameters are for atoms at rest. Velocities are for the γ ray of 37.13 keV. The coupling is eQVzz, for the ground level's tabulated quadrupole moment Q of −543 mb (Stone, IAEA, INDC(NDS)-0833, 2021).", "The isomer shift is against InSb, from the density at the nucleus by a straight line that is fitted to the measured shifts of 16 sites. In our tests that line put InSb itself at +0.47 mm/s, and not at zero. How well it ranks similar crystals hasn't been tested.", "Spin–orbit coupling is left out, which can move the gradients at and beside Sb and I. In our tests it moved some heavy elements' by next to nothing, and Bi's in Bi₂Se₃ by over half."], "caution": "Some of these results are doubtful; see the notes after them.", "structure": {"cell": {"a": 8.537, "b": 14.745, "c": 8.519, "beta": 109.32}, "sites": [["Ba", "4i", 0.2397, 0, 0.7544], ["Ba", "8j", 0.2409, 0.1615, 0.2402], ["Sb", "2a", 0, 0, 0], ["I", "2d", 0, 0.5, 0.5], ["I", "4g", 0, 0.3345, 0], ["I", "4h", 0, 0.1709, 0.5]], "relaxed_in": "r²SCAN+rVV10", "starting_structure": "a calculated one from the Alexandria database"}, "values": {"sites": {"Sb": {"isomer_shift_mm_per_s": 1.1, "quadrupole_coupling_mm_per_s": -0.24, "Vzz_1e21_V_per_m2": 0.56, "asymmetry": 0.35, "Vzz_axis": "towards a neighbouring Ba"}}}, "ground_state": {"method": "r²SCAN+rVV10", "program": "dft", "energy_above_hull_meV_per_atom": 0, "magnetic_order": "none"}, "notes_on_the_results": {"notes": ["At Sb, a coarser mesh of k-points changes the quadrupole coupling by 0.02 mm/s.", "By Löwdin's projections, Sb's valence shell holds 1.50 s and 3.94 p electrons, of which the p orbital along the axis of Vzz holds 1.31 electrons, and the two across it 1.31 each on average. These counts move charge from anions to cations, so they compare only between sites with like neighbours, and to about 0.03 electron. In our tests an imbalance of under 0.2 electron followed the gradient poorly. In a few test crystals an s electron was worth about −19 mm/s of shift, and a p electron +1."]}, "run_times": {"this_property": ["r²SCAN+rVV10 single point with electric field gradients, 2 runs (12 atoms): 28 s (192 k-points) and 59 s (448 k-points) on 16 vCPUs (Intel Xeon).", "r²SCAN+rVV10 single point (12 atoms, 192 k-points): 37 s on 16 vCPUs (Intel Xeon).", "Together these used 33 vCPU-minutes."]}}